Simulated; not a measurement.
{"formula": "LiMnPO4", "space_group": "Pnma", "property": "the electronic and static permittivities, Born charges and optical vibrations at Γ", "method": {"name": "the dielectric response, starting from the crystal as relaxed in HSE06", "program": "our DFT code", "run_in": "HSE06", "as_run": ["Our DFT code calculated the response to a field and the vibrations at Γ by perturbation theory in HSE06, for the relaxed crystal, in its magnetic order. The force constants come from a coarser k-mesh than usual, on which soft polar vibrations come out too soft."], "by_quantity": ["birefringence: HSE06, of the electrons alone, at long wavelengths; in size", "refractive index: HSE06, of the electrons alone, at long wavelengths"], "in_general": "Perturbation theory gives the electronic permittivity and, except in most magnets, the Born charges. Where it can't take the ground state's functional, another stands in. Harmonic vibrations give the ions' part. Against measurements, r²SCAN's electronic permittivity was typically 5% off (HSE06's 2%), at worst 31% high or 66% low, and the top frequency 3%. Across 120 crystals, r²SCAN's static permittivity was typically 4% off below 20, and 21% above. Our DFT code gives the electrons' response and force constants. A repeat uses VASP. Our own scripts take slopes where runs give only forces or Berry phases, impose symmetry and sum rules, find the modes, and apply Gonze and Lee's formulas."}, "notes": ["Our DFT code calculated the response to a field and the vibrations at Γ by perturbation theory in HSE06, for the relaxed crystal, in its magnetic order. The force constants come from a coarser k-mesh than usual, on which soft polar vibrations come out too soft."], "caution": "Some of these results are doubtful; see the notes after them.", "structure": {"cell": {"a": 10.461, "b": 6.1, "c": 4.734}, "sites": [["Li", "4a", 0, 0, 0], ["Mn", "4c", 0.2188, 0.25, 0.4732], ["P", "4c", 0.408, 0.25, 0.9096], ["O", "4c", 0.0445, 0.25, 0.7121], ["O", "4c", 0.404, 0.25, 0.2308], ["O", "8d", 0.1611, 0.5491, 0.2778]], "relaxed_in": "HSE06", "starting_structure": "a measured one from the Crystallography Open Database"}, "values": {"electronic_permittivity": 2.78, "static_permittivity": null, "refractive_index": 1.668, "birefringence": 0.014, "lowest_optical_vibration_at_Γ_in_cm⁻¹": 82, "highest_vibration_at_Γ_without_the_longitudinal_shift_in_cm⁻¹": 1150, "highest_vibration_at_Γ_with_the_longitudinal_shift_in_cm⁻¹": 1185}, "notes_on_the_results": {"notes": ["Electronic permittivity ε∞, with the ions held: 2.81 along a, 2.78 along b and 2.76 along c, with a mean of 2.78. Well below the gap and above the vibrations, the mean gives a refractive index of 1.668, and the birefringence is 0.014.", "Born charges in e, as means over directions: Li +1.12 (principal values +0.84, +1.17 and +1.36), Mn +2.42 (principal values +2.14, +2.51 and +2.61), P +3.35, O1 −1.70 (principal values −2.45, −1.39 and −1.27), O2 −1.67 (principal values −2.45, −1.36 and −1.20), O3 −1.76 (principal values −2.43, −1.67 and −1.19).", "The static permittivity is too unsure to count as a result. It rests on a soft polar vibration, at about 96 cm⁻¹, which may need a finer k-mesh than this calculation has. As calculated, the static permittivity would be 10.1 along a, 13.3 along b and 8.82 along c, with a mean of 10.7. The polar vibrations' mean frequency, weighted by what each adds and taken over inverse squares, is only roughly 149 cm⁻¹.", "Optical vibrations at Γ, without the longitudinal shift, run from 82 to 1150 cm⁻¹, and number 81. The lowest one's kinetic energy is 41% O, 23% Li, 21% P and 15% Mn, and the highest one's 56% O and 43% P. With the field that a long polar wave brings, the highest frequency in any direction is 1185 cm⁻¹."], "on_the_method": {"caveats": ["The static permittivity is too unsure to count as a result. It rests on a soft polar vibration, at about 96 cm⁻¹, which may need a finer k-mesh than this calculation has."]}}, "run_times": {"this_calculation": ["Our DFT code, HSE06 DFPT Γ-point phonons with their ground state (28 atoms, 18 k-points, spin-polarised): 42 min on 32 vCPUs (AMD EPYC).", "Our DFT code, HSE06 single point (28 atoms, 8 k-points, spin-polarised): 74 s on 16 vCPUs (Intel Xeon).", "Our DFT code, HSE06 DFPT permittivity and Born charges with their ground state (28 atoms, 8 k-points, spin-polarised): 14 min on 16 vCPUs (Intel Xeon).", "Together these used 26 vCPU-hours."]}}